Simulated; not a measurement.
{"formula": "RbCr2PaO8", "space_group": "C2/m", "property": "orbital make-up of the electronic states", "method": {"name": "r²SCAN, with Löwdin's projections of the states", "program": "our DFT code", "known_error": "In our tests on 61 crystals, our DFT code and VASP agreed within 0.05 eV on a centre and 1 point on a share nine times in ten, but another choice of orbitals often changes a share by 10 to 60% of itself, and typically moves a centre by 0.1 eV, or by 0.3 for an early metal's d and 0.7 for a metal's p."}, "notes": ["Our DFT code projects the states on free atoms' orbitals, made orthogonal by Löwdin's method, and our own script averages over energy, so counts and shares are approximate.", "A shell's centre is the mean energy of the middle 80% of its filled states, over all its element's atoms, and its marks are the means around their 10% and 90% points. Its count includes its share of the bonds, so a formally empty shell has one too.", "What a shell has below the lowest energy that is counted, as in the 2s bands of N, O and F, is left out, so its count can be short.", "Energies are from the valence-band top, and states are counted down to −12 eV, or −17 for Rb 4p. A shell may have gaps between its marks, so its centre is a mean and needn't be a level. Weight in a distant band can pull a mark far out, and the centre too.", "In reality the 5f states of Pa are much changed by spin–orbit coupling and by correlation, which are left out, so their figures are only a rough guide.", "The shares of the highest filled and the lowest empty state are means over any states that are degenerate with them. Those within 0.3 eV can differ, since a flatter band nearby can outweigh that state.", "The rest of the states lies in shells that aren't named, such as most elements' outer s, or in no orbital, as between the atoms. Most metals' empty p shells aren't projected on, so their neighbours' counts and shares take in part of that weight.", "The d shell of Pa is wide enough to take in part of the neighbours' states, so its weight in the filled states can be too high.", "These states are calculated without spin–orbit coupling, which would split Rb 4p.", "The remaining notes are on the crystal's structure and ground state.", "Few compounds of Pa have been made, so a missing competing phase is likelier than usual.", "r²SCAN can choose the wrong magnetic order, or give one to a crystal that really has none."], "caution": "The crystal's structure or ground state is in some doubt; see the notes after the results.", "structure": {"cell": {"a": 10.06, "b": 5.696, "c": 7.834, "beta": 91.51}, "sites": [["Rb", "2a", 0, 0, 0], ["Cr", "4i", 0.332, 0, 0.2514], ["Pa", "2c", 0, 0, 0.5], ["O", "4i", 0.1808, 0, 0.3423], ["O", "4i", 0.3334, 0, 0.0482], ["O", "8j", 0.0772, 0.2581, 0.6727]], "relaxed_in": "r²SCAN", "starting_structure": "a calculated one from the Alexandria database"}, "values": {"filled_shells": {"Rb 4p": {"electrons_per_atom": 6.0, "centre_eV": -10.6, "lower_mark_eV": -10.6, "upper_mark_eV": -10.6}, "Cr 3d": {"electrons_per_atom": 3.9, "centre_eV": -5.07, "lower_mark_eV": -6.3, "upper_mark_eV": -1.3}, "Pa 6d": {"electrons_per_atom": 1.6, "centre_eV": -5.16, "lower_mark_eV": -6.6, "upper_mark_eV": -3.0}, "Pa 5f": {"electrons_per_atom": 1.5, "centre_eV": -4.09, "lower_mark_eV": -5.4, "upper_mark_eV": -1.8}, "O 2p": {"electrons_per_atom": 4.7, "centre_eV": -4.27, "lower_mark_eV": -6.1, "upper_mark_eV": -2.7}}, "shares_within_0.3_eV_of_the_valence_band_top_percent": {"Cr 3d": 49, "O 2p": 38, "Pa 5f": 6, "Pa 6d": 2, "the rest": 4}, "shares_within_0.3_eV_of_the_conduction_band_bottom_percent": {"Cr 3d": 52, "O 2p": 30, "Pa 5f": 10, "Pa 6d": 3, "the rest": 4}, "shares_of_the_highest_filled_state_percent": {"Cr 3d": 49, "O 2p": 44, "Pa 6d": 2, "Pa 5f": 1, "the rest": 4}, "shares_of_the_lowest_empty_state_percent": {"Cr 3d": 59, "O 2p": 27, "Pa 6d": 10, "the rest": 3}, "other_spins_edge_below_the_valence_band_top_eV": 2.31, "other_spins_edge_above_the_conduction_band_bottom_eV": 0.63, "top_and_bottom_have_opposite_spins": false}, "ground_state": {"method": "r²SCAN", "program": "our DFT code", "energy_above_hull_meV_per_atom": 113, "magnetic_order": "ferromagnetic"}, "notes_on_the_results": {"notes": ["The highest energy at which Rb 4p holds most of the states is −10.55 eV, and the next band begins 3.80 eV above that.", "The remaining notes are on the crystal's structure and ground state.", "The crystal's relaxation began in space group P-3m1 with 12 atoms in the primitive cell, and didn't keep that symmetry.", "Without a U, the gap in r²SCAN of a compound with moments on an open d shell can be several times too narrow."]}, "run_times": {"this_property": ["Our DFT code, r²SCAN single point with density of states (24 atoms, 60 k-points, 420-point k-mesh for the density of states, spin-polarised): 2.5 min on 16 vCPUs (Intel Xeon)."]}}